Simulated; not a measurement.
{"formula": "K3ScIn2O6", "space_group": "C2/m", "property": "effective masses", "method": {"name": "r²SCAN without spin–orbit coupling or phonons, as the bare bands' conductivity masses, averaged over each edge's carriers at 300 K", "program": "The DFT code and BoltzTraP2 26.3.1", "known_error": "We have no test on bands as narrow as its holes', whose masses depend strongly on the functional, and whose real carriers often hop as small polarons, while in our tests the electrons' masses of 12 semiconductors were 8% off HSE06's."}, "notes": ["A carrier's mass is the harmonic mean over directions.", "The distance to the next band is the least at one k-point, among the states within 0.1 eV of the edge.", "Coordinates of k are in the reciprocal axes of the conventional cell.", "The remaining notes are on the crystal's structure and ground state.", "The gap in r²SCAN is typically 20 to 30% too narrow, by our tests."], "values": {"electron_mass_mₑ": 0.39, "electron_masses_by_direction_mₑ": {"along a": 0.34, "along b": 0.35, "normal to the ab plane": 0.55}, "electron_density_of_states_mass_mₑ": 0.4, "effective_density_of_conduction_states_at_300_K_per_cm3": 6.2e+18, "conduction_bottom_at": "Γ", "distance_to_the_next_conduction_band_eV": 2.01, "hole_mass_mₑ": 3.0, "hole_masses_by_direction_mₑ": {"at 3° from a": 2.0, "along b": 2.4, "at 3° from the normal to the ab plane": 12}, "hole_density_of_states_mass_mₑ": 5.2, "effective_density_of_valence_states_at_300_K_per_cm3": 3e+20, "valence_top_at": "near k = (0.63, 0, −0.01)", "distance_to_the_next_valence_band_eV": 0.01}, "structure": {"cell": {"a": 5.676, "b": 9.831, "c": 6.405, "beta": 107.18}, "sites": [["K", "2a", 0, 0, 0], ["K", "4g", 0, 0.3321, 0], ["Sc", "2d", 0, 0.5, 0.5], ["In", "4h", 0, 0.1666, 0.5], ["O", "4i", 0.2359, 0, 0.6842], ["O", "8j", 0.2241, 0.3372, 0.6839]], "relaxed_in": "r²SCAN", "starting_structure": "a calculated one from the Alexandria database"}, "ground_state": {"method": "r²SCAN", "program": "dft", "energy_above_hull_meV_per_atom": 21, "magnetic_order": "none"}, "run_times": {"this_property": ["r²SCAN single point with band energies, 5 runs (12 atoms, 4×4×4 k-mesh): from 7 s (bands at 255 k-points) to 15 s (bands at 320 k-points) on 16 vCPUs (Intel Xeon), summing to 52 s.", "r²SCAN single point with band energies (12 atoms, 4×4×4 k-mesh, bands at 1 k-point): 11 s on 4 vCPUs (Intel Xeon).", "BoltzTraP2, band interpolation and Boltzmann transport (12 atoms, 8 bands, 622 irreducible k-points): 10 s on 4 vCPUs (Intel Xeon).", "Together these used 15 vCPU-minutes."]}}